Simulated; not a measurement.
{"conductor": "Pt2Si (space group I4/mmm)", "space_group": "I4/mmm (139)", "shape": "a free-standing wire along [100]", "atoms_in_the_bare_cut's_repeat": "Pt2Si2", "nominal_diameter_nm_at_r²SCAN's_lattice": 0.45, "series": ["The wires of Pt2Si (space group I4/mmm) along [100]"], "about": "The ballistic conductance counts the channels that are open along the current, with the atoms at rest. It's the most that this perfect periodic structure could pass, with ideal contacts, and isn't a resistivity: a real line conducts far less once it's longer than a mean free path, and roughness can scatter its surface's states most.", "method": "Plane-wave PAW DFT in VASP, in r²SCAN, PBEsol, RPBE and PBEsol+SOC, at 450 eV, with the datasets Si and Pt, about 11 Å of vacuum and no dipole correction. The structure is r²SCAN's, and in PBEsol and RPBE it's scaled evenly to that method's own bulk volume, without being relaxed again. PBEsol+SOC adds spin–orbit coupling to PBEsol's converged potential, without further self-consistency. The self-consistent run, which gives the work function, has a Gaussian smearing of 0.06 eV, and k-points that span 60 Å or more. In its fixed potential we took the bands and their slopes at 79 k-points in r²SCAN, on a mesh that is 10 times as fine near the Fermi level. Our own script then continued each level linearly across its cell of that mesh, found the chemical potential at 300 K, and averaged the number of open channels over the electrons' energies. The bulk's values are calculated likewise, along the same direction. The nominal diameter and cross-section are those of a cylinder that holds the conductor's atoms at the bulk's mean volume for an atom. The excess energy is at 0 K, over as much of the bulk crystal as its atoms make, with the rest as diamond Si. That is a lower bound, as the conductor may form a richer compound before it can stand beside that element. 1 fΩ m² is 10⁻¹⁵ Ω m², and one quantum is 77.5 µS.", "structure_found_by": "Of the round cuts of about this diameter through the crystal, we took the one that breaks the fewest bonds for its girth and keeps near the formula, by a count of bonds and not by DFT. It keeps r²SCAN's bulk lattice along its axis, in the shortest repeat. PBEsol relaxed all its atoms, both as cut and from a shaken start with no symmetry. The shaken one ended no lower, to within 4 meV, so r²SCAN then relaxed the other. Longer repeats and other packings weren't searched, so it needn't be the lowest form, and a real wire might reconstruct or break up. r²SCAN's relaxation has 0.1 eV of smearing, and k-points that span 80 Å or more. With those it also tried a start with parallel moments and one with mixed signs. No moment of 0.1 μB stayed that lowers the cell by 3 meV, so the final runs start with no spin. r²SCAN was also searched again with its final run's settings, from parallel and mixed moments, and the lowest settled state is taken if it's over 3 meV lower, in that method alone and with no further relaxation.", "tests": "Our sums gave free electrons' exact conductance within 1% in one, two and three dimensions, but they can miscount at a node or a small gap, usually upwards, unless the mesh there is very fine. Several metals' bulk conductances are within about 1% of those that a second code, our DFT code, gave by another method, and CoSi's and CuAl2's within 3%. A finer mesh moved most tested bulks' by at most about 1%. In six wires, of Cu, Ru, Mo, NiAl, CoSi and NbAs, a cutoff of 600 eV, 5 Å more vacuum or denser k-points in the self-consistent run moved r²SCAN's conductance by at most 1.3%, its excess energy by 0.2% and its work function by 0.09 eV (2%). Two other settings matter more. ", "lab_check": "The conductance hasn't been checked against measurements. The work functions missed our check, on 24 clean faces of ten elements, in films of 1.5 nm or more, against Derry, Kern and Worth's recommended values (as arXiv:1902.07811 quotes them). On average r²SCAN's were 0.28 eV (5.9%) off, PBEsol's 0.20 eV (4.2%) and RPBE's 0.41 eV (8.7%), mostly too low, where our mark was 5%. Their changes between faces were 38 to 43% off, against a mark of 35%, though about 89% had the right sign.", "doubts": ["Some of these results are doubtful; see the notes after them."], "results": {"r²SCAN": {"ballistic_conductance_along": {"[100]": {"in_quanta_of_2e2_over_h": 0.678, "per_area_of_the_cross_section_per_fOhm_m2": 0.335, "the_bulk's_per_fOhm_m2": 0.497, "over_the_bulk's": 0.674, "quanta_with_the_chemical_potential_shifted_by_eV": {"-0.2": 2.14, "-0.1": 1.74, "+0.1": 1.87, "+0.2": 1.99}, "conductivity_over_the_bulk's_if_all_states_had_one_lifetime": 0.238}}, "gap_eV": 0.08, "density_of_states_at_the_chemical_potential_per_eV_and_atom_of_the_conductor": 0.403, "the_bulk's_density_of_states": 0.236, "work_function_eV": 5.12, "excess_energy_eV_per_atom": 1.273, "excess_energy_per_nominal_surface_J_m2": 1.47}, "PBEsol": {"lengths_scaled_by": 0.9962, "ballistic_conductance_along": {"[100]": {"in_quanta_of_2e2_over_h": 1.47, "per_area_of_the_cross_section_per_fOhm_m2": 0.732, "the_bulk's_per_fOhm_m2": 0.5, "over_the_bulk's": 1.46, "quanta_with_the_chemical_potential_shifted_by_eV": {"-0.2": 2.16, "-0.1": 1.93, "+0.1": 1.97, "+0.2": 2.0}, "conductivity_over_the_bulk's_if_all_states_had_one_lifetime": 0.578}}, "density_of_states_at_the_chemical_potential_per_eV_and_atom_of_the_conductor": 0.802, "the_bulk's_density_of_states": 0.248, "work_function_eV": 5.07, "excess_energy_eV_per_atom": 1.327, "excess_energy_per_nominal_surface_J_m2": 1.55}, "RPBE": {"lengths_scaled_by": 1.0118, "ballistic_conductance_along": {"[100]": {"in_quanta_of_2e2_over_h": 0.151, "per_area_of_the_cross_section_per_fOhm_m2": 0.0727, "the_bulk's_per_fOhm_m2": 0.489, "over_the_bulk's": 0.149, "quanta_with_the_chemical_potential_shifted_by_eV": {"-0.2": 2.26, "-0.1": 1.11, "+0.1": 1.43, "+0.2": 1.98}, "conductivity_over_the_bulk's_if_all_states_had_one_lifetime": 0.0487}}, "gap_eV": 0.17, "density_of_states_at_the_chemical_potential_per_eV_and_atom_of_the_conductor": 0.105, "the_bulk's_density_of_states": 0.258, "work_function_eV": 4.94, "excess_energy_eV_per_atom": 0.964, "excess_energy_per_nominal_surface_J_m2": 1.09}, "PBEsol+SOC": {"lengths_scaled_by": 0.9962, "ballistic_conductance_along": {"[100]": {"in_quanta_of_2e2_over_h": 0.583, "per_area_of_the_cross_section_per_fOhm_m2": 0.29, "the_bulk's_per_fOhm_m2": 0.48, "over_the_bulk's": 0.604, "quanta_with_the_chemical_potential_shifted_by_eV": {"-0.2": 2.2, "-0.1": 1.75, "+0.1": 1.83, "+0.2": 1.99}, "conductivity_over_the_bulk's_if_all_states_had_one_lifetime": 0.212}}, "gap_eV": 0.09, "density_of_states_at_the_chemical_potential_per_eV_and_atom_of_the_conductor": 0.375, "the_bulk's_density_of_states": 0.263}}, "agreement_on_the_conductance_per_area": {"[100]": {"range_across_methods_as_percent_of_their_mean": 184, "it_is": "above the bulk's in some methods, and below it in others"}}, "inside_the_wire": {"about": "In r²SCAN. The shares of the conductance along [100] weigh each state by its projections on the atoms' spheres, which favour d orbitals.", "a_bond_joins_atoms_of_the_ideal_cut_within_A": 2.97, "percent_of_the_bulk's_bonds_lost": 50, "mean_change_in_a_bond's_length_percent": -4.6, "widest_distance_across_between_nuclei_A": 3.3, "percent_of_atoms_that_lost_a_bond": 100, "percent_of_the_conductance_on_those": 100}, "structure_in_r²SCAN": {"repeat_A": [[3.9467, 0.0, 0.0]], "currents'_directions": {"[100]": [1.0, 0.0, 0.0]}, "atoms_A": [["Pt", 1.973, 2.71, 6.182], ["Si", 0.0, 2.68, 4.996], ["Pt", 0.0, 4.59, 6.462], ["Si", 1.973, 4.62, 7.648]]}, "notes_on_the_results": {"doubts": ["In r²SCAN, RPBE and PBEsol+SOC it has a gap, so only thermal carriers conduct, and their number is very unsure, as these functionals usually underestimate gaps. The work function is then counted from within that gap."]}, "run_times": ["r²SCAN relaxation of a bulk crystal, in VASP, 4 runs (2 to 3 atoms): 14 to 104 s each on 16 vCPUs (AMD EPYC, Intel Xeon).", "r²SCAN bands of a bulk crystal, in VASP (3 atoms): 668 s on 32 vCPUs (AMD EPYC).", "PBEsol relaxation of a bulk crystal, in VASP, 4 runs (2 to 3 atoms): 5 to 35 s each on 16 vCPUs (AMD EPYC, Intel Xeon).", "PBEsol bands of a bulk crystal, in VASP (3 atoms): 210 s on 32 vCPUs (AMD EPYC).", "RPBE relaxation of a bulk crystal, in VASP, 4 runs (2 to 3 atoms): 10 to 112 s each on 16 vCPUs (AMD EPYC, Intel Xeon).", "RPBE bands of a bulk crystal, in VASP (3 atoms): 232 s on 32 vCPUs (Intel Xeon).", "PBEsol bands with spin–orbit coupling of a bulk crystal, in VASP (3 atoms): 2,504 s on 32 vCPUs (AMD EPYC).", "PBEsol relaxation of a wire, in VASP, 2 runs (4 atoms): 25 to 34 s each on 16 vCPUs (AMD EPYC, Intel Xeon).", "r²SCAN relaxation of a wire, in VASP (4 atoms): 80 s on 16 vCPUs (Intel Xeon).", "r²SCAN single point of a wire, in VASP, 4 runs (4 atoms): 93 to 197 s each on 16 vCPUs (AMD EPYC, Intel Xeon).", "r²SCAN bands of a wire, in VASP (4 atoms): 246 s on 16 vCPUs (AMD EPYC).", "r²SCAN single point of a bulk crystal, in VASP, 2 runs (2 to 3 atoms): 27 to 187 s each on 16 vCPUs (AMD EPYC).", "PBEsol bands of a wire, in VASP (4 atoms): 107 s on 16 vCPUs (Intel Xeon).", "PBEsol single point of a bulk crystal, in VASP, 2 runs (2 to 3 atoms): 9 to 32 s each on 16 vCPUs (AMD EPYC, Intel Xeon).", "RPBE bands of a wire, in VASP (4 atoms): 93 s on 16 vCPUs (AMD EPYC).", "RPBE single point of a bulk crystal, in VASP, 2 runs (2 to 3 atoms): 9 to 66 s each on 16 vCPUs (AMD EPYC).", "PBEsol bands with spin–orbit coupling of a wire, in VASP (4 atoms): 346 s on 16 vCPUs (AMD EPYC)."]}